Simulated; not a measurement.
{"property": "migration barrier of a dopant or an impurity", "host": "BN", "host_structure": "hexagonal", "guest": "Al", "defect": "interstitial Al", "charge": 3, "unpaired_electrons": 0, "choice_of_charge": "A rough first look in r²SCAN tried the charges +3 and +1. This one was taken as the lowest of those over part of the gap. It needn't be the stable one at a given Fermi level.", "definition": "The highest point of the lowest path that was found on which the guest can travel without end in at least one direction, counted from the defect's lowest form (a form is a relaxed local minimum), at a fixed charge and spin. As for diffusion in equilibrium, the path needn't pass through that form, though a guest that starts there has to get out of it first. The guest may take a host atom's site while that atom stays beside it (within 3.3 Å for the lowest form, unless the path has a lower one, and about 4.7 Å on the way, or 0.3 Å more in the larger cell). It leaves out the energy to form the defect, and any trapping at others.", "method": "Plane-wave PAW DFT in our DFT code, on the host's measured lattice (Wyckoff, Crystal Structures, volume 1, 1963), with the supercell fixed and all atoms free, but for one far atom in each layer, whose two coordinates along the layer were fixed to keep the layers in register. Forms were relaxed from many starts and joined by climbing-image elastic bands, in r²SCAN at 420 eV, in 128 sites with one mean-value k-point. The search then went on from its low forms and hops in 432 sites with the Γ point. In all it took 65 relaxations and 39 bands in r²SCAN. r²SCAN's barrier is from single points on the deciding structures, at 520 eV with one mean-value k-point. HSE06's adds to each of those the change from r²SCAN to HSE06 in the 128-site cell, where both relaxed the forms and the bands. HSE06 had no search of its own. The barrier has no spin polarisation. Single points at 420 eV, with the searches' k-points, then tested the lowest form and the highest saddle against r²SCAN's triplet and, if that lay under 2.5 eV above, against a start with opposite spins. Warnings about magnetism can come from those. A charged cell has a uniform background, and no correction, which would nearly cancel in a barrier. There is no zero-point, thermal, spin–orbit or added dispersion term.", "known_errors": "Against measured barriers of interstitials, r²SCAN missed 13 in covalent semiconductors, mostly silicon, by 0.11 eV on average (at worst 0.75 too low); 5 of H, Li and He in TiO₂, SnO₂ and In₂O₃ by 0.42 eV on average (at worst 1.15 too low); and 10 loosely measured ones, most in nitrides, by 0.43 eV on average (at worst 1.15 too low). HSE06 did about as well. None was of a halogen or in HfO₂, ZrO₂ or Al₂O₃, and a measured barrier can include trapping or be along a harder direction. The search can miss a lower form or path. A second one, with other random starts and twice the effort, moved 3 of 97 barriers by over 0.1 eV. VASP, on the same structures, came within 0.02 eV of 18 r²SCAN barriers of closed-shell defects in hosts with a gap, on average, and 0.11 at worst.", "migration_barrier_eV": {"r2SCAN": 0.66, "HSE06": 0.62}, "r2SCAN_barrier_is_for_travel": "within the (0 0 1) plane", "directions": {"about": "These are r²SCAN's as relaxed, and those by extent count from form A. Directions and planes are in the conventional cell, and stand for their equivalents, which together may span more dimensions than one path does. All but the lowest had a lighter search, and so are upper bounds.", "r2SCAN_barriers_by_extent_of_travel_eV": {"within the (0 0 1) plane": 0.66}}, "path": {"about": "Structures and energies here are r²SCAN's as relaxed, before the final single points, and energies count from form A. A letter stands for all of a form's copies by symmetry, and a hop may be taken either way. Up to five of the lowest forms are listed, with those on the path. Other atoms than those named may lie well off their sites.", "forms": {"A": {"r2SCAN_energy_eV": 0.0, "is": "Al between the sites. Nearest to the guest are 6 N at 2.09 Å and at least 6 B at 2.32 Å."}, "B": {"r2SCAN_energy_eV": 0.01, "is": "Al between the sites. Nearest to the guest are 4 N at 1.88 to 1.93 Å and 1 B at 2.08 Å."}, "C": {"r2SCAN_energy_eV": 3.49, "is": "Al 0.8 Å from a site of B, with a displaced B atom 2.7 Å from it. Nearest to the guest are 3 N at 1.72 to 1.82 Å and 1 N at 2.05 Å."}}, "hops": [{"hop": 1, "between": ["A", "B"], "largest_moves": "Al by 1.6 Å", "r2SCAN_energies_along_it_eV": [0.0, 0.07, 0.44, 0.66, 0.19, 0.01], "is_the_highest": true}], "a_sequence_of_hops_that_repeats": [1, 1], "at_the_highest_saddle": "Nearest to the guest are 3 N at 1.91 to 1.92 Å and 1 B at 2.27 Å."}, "r2SCAN_as_relaxed_by_sites_in_the_supercell_eV": {"128": 0.68, "432": 0.66, "128, for the larger cell's form and saddle": 0.59}, "structures": {"about": "The cells are the host's measured ones. The atoms are those within 4.5 Å of the guest, in Å from it, as r²SCAN relaxed them. The saddle needn't lie beside the lowest form.", "space_group": "P6_3/mmc (194)", "conventional_cell_ang": [[2.504, 0.0, 0.0], [-1.252, 2.169, 0.0], [0.0, 0.0, 6.661]], "supercell_ang": [[15.024, 0.0, 0.0], [-7.512, 13.011, 0.0], [0.0, 0.0, 19.983]], "lowest_form": ["Al 0.00 0.00 0.00", "N 1.24 0.71 -1.53", "N -1.23 0.71 -1.53", "N 0.00 -1.42 -1.53", "N 0.00 1.42 1.53", "N -1.23 -0.71 1.53", "N 1.23 -0.71 1.53", "B -1.30 0.75 1.77", "B -1.30 -0.75 -1.77", "B 0.00 1.50 -1.77", "B 0.00 -1.50 1.77", "B 1.30 -0.75 -1.77", "B 1.30 0.75 1.77", "B -2.54 1.47 -1.60", "B 0.00 -2.93 -1.60", "B 0.00 2.93 1.60", "B 2.54 1.47 -1.60", "B -2.54 -1.47 1.60", "B 2.54 -1.47 1.60", "N -2.51 -1.45 -1.76", "N -2.51 1.45 1.76", "N 0.00 2.90 -1.76", "N 0.00 -2.90 1.76", "N 2.51 -1.45 -1.76", "N 2.51 1.45 1.76", "N -3.75 0.72 -1.64", "N -2.50 2.89 -1.64", "N -1.25 -3.61 -1.64", "N -1.25 3.61 1.64", "N 2.51 2.89 -1.64", "N -3.75 -0.72 1.64", "N 1.25 -3.61 -1.64", "N -2.50 -2.89 1.64", "N 3.76 0.72 -1.64", "N 1.25 3.61 1.64", "N 2.50 -2.89 1.64", "N 3.76 -0.72 1.64", "B -3.78 -0.72 -1.71", "B -2.51 -2.91 -1.71", "B -2.51 2.91 1.71", "B -1.26 3.63 -1.71", "B -3.78 0.72 1.71", "B 1.27 3.63 -1.71", "B -1.26 -3.63 1.71", "B 1.27 -3.63 1.71", "B 2.52 -2.91 -1.71", "B 3.78 -0.72 -1.71", "B 2.51 2.91 1.71", "B 3.78 0.72 1.71"], "highest_saddle": ["Al 0.00 0.00 0.00", "N -0.59 -1.09 -1.46", "N 0.65 1.05 -1.46", "N 0.69 -0.40 1.74", "B 0.71 -0.41 -2.12", "B 0.72 1.10 2.00", "B -0.59 -1.17 2.00", "B -1.91 -0.38 -1.53", "B -0.62 1.84 -1.53", "N -1.84 1.06 -1.42", "N -0.55 1.76 1.81", "N -1.80 -0.40 1.81", "N 1.91 -1.10 -1.54", "B -1.83 1.06 1.89", "B 2.00 -1.15 1.92", "B -0.60 -2.59 -1.40", "B 1.95 1.81 -1.40", "N 1.95 1.77 2.04", "N -0.56 -2.58 2.04", "B 1.92 -2.56 -1.41", "B 3.17 -0.38 -1.41", "N -0.60 3.25 -1.43", "N -3.11 -1.11 -1.43", "N 0.66 -3.27 -1.37", "N 3.16 1.07 -1.37", "N 1.95 -2.57 1.98", "N 3.20 -0.40 1.98", "B -0.56 3.24 1.90", "B -3.09 -1.14 1.90", "B -3.13 1.80 -1.36", "N 0.67 -0.39 -3.84", "B 3.22 1.05 2.03", "B 0.70 -3.31 2.03", "N -1.84 -3.27 -1.34", "N 1.91 3.23 -1.34", "N -3.06 1.77 1.93", "B -3.11 -2.56 -1.37", "B 0.67 3.97 -1.38", "B 1.95 3.24 2.03", "B -1.83 -3.31 2.03", "N 0.69 3.94 1.97", "N -3.07 -2.57 1.97", "B -0.61 -1.13 -4.28", "B 0.67 1.09 -4.28"]}, "warnings_in_any_run_including_those_set_aside": {"cutoff_below_recommended": "The cutoff of 420 eV is below the recommended 500 eV.", "neb_end_point": "The last end point has a residual force of 0.0939 eV/Å, so the barrier from this end point is underestimated.", "lost_moment": "An atom or the cell lost its initial magnetic moment."}, "run_times": ["a first look at one charge, with several r²SCAN relaxations side by side, in our DFT code (129 atoms): 97 s on 16 vCPUs (AMD EPYC).", "a stretch of the search, which is many r²SCAN relaxations and elastic bands, in our DFT code, 2 runs (129 to 433 atoms): 1,589 to 3,350 s each on 16 vCPUs (AMD EPYC).", "r²SCAN single point, in our DFT code, 2 runs (129 atoms): 17 to 25 s each on 16 vCPUs (AMD EPYC).", "r²SCAN single point, at the higher cutoff and on the finer mesh, in our DFT code, 2 runs (433 atoms): 86 to 94 s each on 16 vCPUs (AMD EPYC).", "relaxations in r²SCAN and then in HSE06, in our DFT code (129 atoms): 71 s on 16 vCPUs (AMD EPYC).", "elastic bands in r²SCAN and then in HSE06, with their ends' relaxations, in our DFT code (129 atoms): 277 s on 16 vCPUs (AMD EPYC).", "HSE06 single point, in our DFT code (129 atoms): 47 s on 16 vCPUs (AMD EPYC).", "r²SCAN single points that test a closed shell against spin-polarised states, in our DFT code, 3 runs (129 to 433 atoms): 50 to 339 s each on 16 vCPUs (AMD EPYC)."]}